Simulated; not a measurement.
{"formula": "AuSn3As2", "space_group": "Immm", "property": "electric field gradients and quadrupole couplings", "method": {"name": "r²SCAN", "program": "dft", "known_error": "These runs use's own PAW data, which differ from the ground state's."}, "notes": ["The gradients are for atoms at rest. Vzz is the tensor's principal value of largest size. A coupling is the size of eQVzz/h, for the isotope's tabulated quadrupole moment Q (Stone, IAEA, INDC(NDS)-0833, 2021). A site's number counts its element's sites in the structure's order.", "Spin–orbit coupling is left out, which can move the gradients at and beside Au and Sn. In our tests it moved some heavy elements' by next to nothing, and Bi's in Bi₂Se₃ by over half."], "caution": "Some of these results are doubtful; see the notes after them.", "values": {"sites": {"Au": {"Vzz_1e21_V_per_m2": -5.71, "asymmetry": 0.64, "Vzz_axis": "along b (towards a neighbouring Sn)", "isotope": "197Au", "quadrupole_coupling_size_MHz": 75.6, "highest_NQR_line_MHz": 40.3}, "Sn1": {"Vzz_1e21_V_per_m2": -11.9, "asymmetry": 0.03}, "Sn2": {"Vzz_1e21_V_per_m2": 2.0, "asymmetry": 0.63}, "As": {"Vzz_1e21_V_per_m2": -1.89, "asymmetry": 0.35, "isotope": "75As", "quadrupole_coupling_size_MHz": 14.2, "highest_NQR_line_MHz": 7.24}}}, "structure": {"cell": {"a": 3.999, "b": 5.713, "c": 12.335}, "sites": [["Au", "2a", 0, 0, 0], ["Sn", "2d", 0.5, 0, 0.5], ["Sn", "4j", 0.5, 0, 0.1664], ["As", "4i", 0, 0, 0.3304]], "relaxed_in": "r²SCAN", "starting_structure": "a calculated one from the Alexandria database"}, "ground_state": {"method": "r²SCAN", "program": "dft", "energy_above_hull_meV_per_atom": 44, "magnetic_order": "none"}, "notes_on_the_results": {"notes": ["At Au, a coarser mesh of k-points changes the gradient by 16%.", "By Löwdin's projections in the DFT code, Au's d orbitals hold 9.63 electrons, and dxy + dx²−y² − (dxz + dyz)/2 − dz² is 0.00, with z along the axis of Vzz. These counts move charge from anions to cations, so they compare only between sites with like neighbours, and to about 0.03 electron. A positive imbalance makes Vzz more positive, but uneven p orbitals, which aren't counted, often outweigh it.", "The gradient at Au is less sure than the known error says. Those of linear gold(I) were 11 to 38% too small, and those of square-planar gold(III) up to 1.9 mm/s off, most of all where the measured one is near zero.", "At Sn1, Sn2 and As, a coarser mesh of k-points may change the gradient by up to a quarter, or by 0.04 × 10²¹ V/m² where it is small."]}, "run_times": {"this_property": ["r²SCAN single point with electric field gradients (6 atoms, 3,000 k-points): 2.1 min on 4 vCPUs (Intel Xeon).", "r²SCAN single point with electric field gradients on a coarser k-mesh as a check (6 atoms, 1,536 k-points): 98 s on 4 vCPUs (Intel Xeon).", "r²SCAN single point (6 atoms, 576 k-points): 21 s on 4 vCPUs (AMD EPYC).", "Together these used 17 vCPU-minutes."]}}